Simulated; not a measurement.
{"subject": "Diffusion of one Si adatom on fcc Co(111)", "series": ["Adatoms on fcc Co(111), in which the adatom changes", "Si adatoms on metals' close-packed faces, in which the substrate's metal changes"], "substrate": "The cell has Co₆₄ and one adatom, in 10.06 × 10.06 Å at 60°, and is 21.9 Å high. It was cut from the fcc crystal (a = 3.557 Å in RPBE), with close-packed rows along x, and its lowest 32 atoms are held. In RPBE the slab's moments of over 0.3 μB are all parallel. The clean slab was relaxed in each semilocal method, also from one random shake, which found nothing lower by over 0.02 eV. No other reconstruction was tried, whatever the real face does.", "method": {"RPBE": "Plane-wave PAW in the DFT code, with a cutoff of 420 eV (the middle of a smooth one), 3 × 3 k-points centred on Γ, Gaussian smearing of 0.15 eV extrapolated to zero, and a dipole correction. Spin is collinear, with a free moment. Each site and saddle is converged to 0.03 eV/Å on DFT's own forces, and each saddle's DFT curvature along its path is negative or nearly zero, unless a doubt says otherwise. Forces had an SCF tolerance of 1e-6 eV an atom, which is looser than the default. Each energy had the default, and the program's search for lower electronic states. In a magnetic slab that search keeps the order of the slab's moments.", "r²SCAN+rVV10": "Converged in the same way at its own lattice constant (-1.5%), with a cutoff of 510 eV. Its points began at RPBE's, and it had no search of its own for other sites or paths.", "search": "The learned potential PET-OMat-S v1.0.0, corrected to this case's 12 RPBE points, proposed the structures. From 6 unlike places it found 2 sites and traced 1 path between sites, and 4 exchanges with one surface atom, of which DFT followed the lowest if it came within about 0.6 eV of the hops. Every energy here is DFT's, but which sites a saddle joins, and the stability of each point in other directions, rest on that corrected potential. An exchange that DFT didn't follow can still end far below the adatom's lowest site.", "left_out": "The energies have no zero-point or thermal part, and no spin–orbit coupling. The cell is neutral, and the surface has no defects but those named."}, "known_errors": ["Against 87 measured barriers on flat faces, mostly of metals, r²SCAN+rVV10's median error is 26% (0.08 eV), more often too high than too low, which misses our mark of 20%. Between cases that share an adatom or a substrate and differ by over 0.1 eV, it has the right order in 169 of 186 pairs, with a mean error of 47% of the mean difference. The measurements have errors too, and those of different laboratories sometimes differ severalfold. On the 67 that all three have, the median errors are 25% in r²SCAN+rVV10, 26% in PBEsol and 19% in RPBE.", "Against 26 measured adsorption energies of metal atoms, nearly all on metals, r²SCAN+rVV10's median error is 26% (0.53 eV; always guessing the measured median gives 15%), and it binds too strongly in 21. That misses our mark of 10%.", "A harder search from other starts, begun on another potential, was made for 24 random cases of this sort. It changed none of 31 barriers by over 0.03 eV, and 2 more had a value in only one of the searches. Rearranged structures are only met by chance, and it met one over 0.1 eV below the usual search's lowest in 1 of those cases. In one its lowest site was 1.6 eV (20%) higher.", "In 15 random cases on flat metals, two more layers with a finer k-mesh and more vacuum changed barriers by a mean of 0.01 eV (2% of their mean size) and at most 0.03 eV, and adsorption energies by a mean of 0.04 eV (1% or less of their mean size) and at most 0.14 eV. In 1 case the larger cell gave no barrier. In one more the two cells' lowest sites were unlike structures, 2.8 eV apart.", "In 11 random cases on flat metals, a wider cell changed barriers by a mean of 0.01 eV (3% of their mean size) and at most 0.07 eV, and adsorption energies by a mean of 0.04 eV (1% of their mean size) and at most 0.11 eV. In one more the two cells' lowest sites were unlike structures, 1.1 eV apart."], "meanings": "An adsorption energy is from the clean slab and the free atom, and is negative where the atom binds. A barrier for hopping is the highest saddle on the lowest route that was found from the adatom's lowest site to a copy of it, less that site's energy. A structure counts as rearranged, and not as a site, if an atom of the slab has left its place, or if the adatom lies over 2 Å below where it would touch the slab from above (by covalent radii).", "energies_eV": {"barrier for hopping, in the easiest direction": {"RPBE": 0.053, "r²SCAN+rVV10": 0.115}, "adsorption energy": {"RPBE": -4.342, "r²SCAN+rVV10": -5.129}}, "rates_per_second": {"about": "At 25, 100, 250 and 400 °C, for crossing one copy of that saddle from the site that its barrier counts from, by transition-state theory with no tunnelling or recrossing. Every method takes RPBE's prefactors, which treat the adatom alone, on a held slab, as a quantum harmonic oscillator. The prefactors haven't been checked against measurements, and an error of 0.1 eV in a barrier changes a rate 49-fold at 25 °C and 5.6-fold at 400 °C.", "hopping, in the easiest direction": {"prefactor": "2.6e12, 2.6e12, 2.6e12, 2.6e12 (from vibrations of 4.0, 4.0 and 9.1 THz at the site, and 6.2 and 9.2 THz across the saddle)", "RPBE": "3.3e11, 5.0e11, 8.0e11, 1.0e12", "r²SCAN+rVV10": "2.9e10, 7.2e10, 2.0e11, 3.6e11"}}, "routes_in_RPBE": {"barrier for hopping, in the easiest direction": "Routes of this height span the whole plane. On the corrected potential one of them has 2 moves, of 1.5 and 1.5 Å, and advances by (-2.5, 0.0) Å."}, "sites_and_saddles_in_RPBE": {"lowest site": {"place": "an fcc hollow (above no atom of the second layer)", "nearest_neighbours_A": "3 Co at 2.29", "height_over_the_clean_slab's_outermost_atom_A": 1.78, "most_displaced_atom_of_the_slab": "Co, by 0.05 Å", "adatom's_Bader_charge_e": 0.24, "adatom's_Hirshfeld_moment_muB_along_the_top_layer's": -0.17, "change_in_the_work_function_eV": -0.02, "atoms_around_the_adatom_A": "Si 0.00 0.00 0.00; Co 0.00 1.48 -1.74; Co 1.28 -0.74 -1.74; Co -1.28 -0.74 -1.74; Co 2.51 1.45 -1.77; Co -2.51 1.45 -1.77; Co 0.00 -2.90 -1.77; Co 1.26 0.73 -3.75; Co -1.26 0.73 -3.75; Co 0.00 -1.45 -3.75"}, "saddle of the hop": {"energy_over_the_lowest_site_eV": 0.053, "place": "a bridge", "nearest_neighbours_A": "2 Co at 2.22", "height_over_the_clean_slab's_outermost_atom_A": 1.75, "most_displaced_atom_of_the_slab": "Co, by 0.10 Å", "adatom's_Bader_charge_e": 0.28, "adatom's_Hirshfeld_moment_muB_along_the_top_layer's": -0.17, "change_in_the_work_function_eV": -0.03, "adatom's_rough_share_of_the_motion_along_the_path": 0.98, "atoms_around_the_adatom_A": "Si 0.00 0.00 0.00; Co 0.62 -1.21 -1.75; Co -0.74 1.14 -1.75; Co 1.80 1.04 -1.67; Co -1.89 -1.09 -1.67; Co 3.10 -1.13 -1.75; Co 0.57 3.25 -1.75; Co 0.57 0.33 -3.71; Co -0.68 -3.31 -1.75; Co -3.21 1.06 -1.75; Co 1.84 -3.31 -1.76; Co -1.95 3.25 -1.76"}, "other site 1": {"energy_over_the_lowest_site_eV": 0.016, "place": "an hcp hollow (above an atom of the second layer)", "nearest_neighbours_A": "3 Co at 2.28", "height_over_the_clean_slab's_outermost_atom_A": 1.72, "most_displaced_atom_of_the_slab": "Co, by 0.07 Å", "adatom's_Bader_charge_e": 0.27, "adatom's_Hirshfeld_moment_muB_along_the_top_layer's": -0.18, "change_in_the_work_function_eV": -0.03, "atoms_around_the_adatom_A": "Si 0.00 0.00 0.00; Co -1.31 0.76 -1.70; Co 0.00 -1.51 -1.70; Co 1.31 0.76 -1.70; Co -2.51 -1.45 -1.70; Co 2.51 -1.45 -1.70; Co 0.00 2.90 -1.70; Co 0.00 0.00 -3.67"}}, "clean_surface": {"work_function_eV": {"RPBE": 4.82, "r²SCAN+rVV10": 5.2}, "top_layer's_d_band_centre_from_the_Fermi_level_eV": {"RPBE": {"Co": -1.34}}, "largest_Hirshfeld_moment_of_an_atom_muB": {"RPBE": 1.76, "r²SCAN+rVV10": 1.86}}, "free_atom": {"moment_muB": {"RPBE": 2.0, "r²SCAN+rVV10": 2.0}}, "run_times": ["r²SCAN+rVV10 relaxation of a bulk metal in the DFT code (1 atoms): 13 s on 8 vCPUs (AMD EPYC).", "r²SCAN+rVV10 relaxation of a clean slab (64 atoms): 470 s on 16 vCPUs (AMD EPYC).", "RPBE relaxation of a bulk metal in the DFT code (1 atoms): 6 s on 8 vCPUs (AMD EPYC).", "RPBE relaxation of a clean slab, 2 runs (64 atoms): 52 to 285 s each on 16 vCPUs (Intel Xeon).", "search for sites and paths on the learned potential PET-OMat-S v1.0.0 (65 atoms): 68 s on 8 vCPUs (Intel Xeon).", "RPBE single points that steer the search in the DFT code, 3 runs (65 atoms): 11 to 15 s each on one H100.", "search for sites and paths on the learned potential PET-OMat-S v1.0.0, corrected to the DFT points so far, 4 runs (65 atoms): 71 to 186 s each on 8 vCPUs (AMD EPYC, Intel Xeon).", "RPBE points that settle a minimum, and its search for lower states, in the DFT code, 2 runs (65 atoms): 27 to 33 s each on one H100.", "RPBE points that settle a saddle, and its search for lower states, in the DFT code (65 atoms): 35 s on one H100.", "RPBE single point of a clean slab, with the search for lower states, in the DFT code (64 atoms): 154 s on 16 vCPUs (AMD EPYC).", "RPBE states of a free atom in the DFT code (1 atoms): 31 s on 8 vCPUs (AMD EPYC).", "RPBE single points for the adatom's vibrations in the DFT code, 2 runs (65 atoms): 22 to 38 s each on one H100.", "r²SCAN+rVV10 single point of a clean slab, with the search for lower states, in the DFT code (64 atoms): 532 s on 16 vCPUs (Intel Xeon).", "r²SCAN+rVV10 states of a free atom in the DFT code (1 atoms): 153 s on 8 vCPUs (AMD EPYC).", "r²SCAN+rVV10 points that settle a minimum, and its search for lower states, in the DFT code, 2 runs (65 atoms): 34 to 43 s each on one H100.", "r²SCAN+rVV10 points that settle a saddle, and its search for lower states, in the DFT code (65 atoms): 65 s on one H100."]}